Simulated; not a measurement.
{"formula": "HfZr2FeCu2Al3", "space_group": "Amm2", "property": "surface energy and work function", "of": {"face": "(0 1 0)", "termination": "Zr, with Cu at 0.46 Å beneath it as cut"}, "method": {"name": "r²SCAN on a slab", "program": "dft", "known_error": "In our r²SCAN tests on four faces of Fe and Ni, work functions were 0.25 to 1.0 eV too low, and Fe's mean surface energy matched measurement; other magnets' are untested."}, "notes": ["The slab was started in the crystal's magnetic order, and no other was tried at the face.", "The surface stress is rough: in our test on one face of a metal, it went from 0.8 to 1.9 N/m with the mesh and the thickness.", "The moments are sizes, for each element's outermost atoms, however deep those lie. Each is within a sphere whose radius is about 0.4 of its atom's shortest bond, so a change in that bond at the face changes the value by that alone.", "The slab is bare and stoichiometric. A learned potential (PET-OMat) chose its cut and starting positions, from which r²SCAN relaxed it. A reconstruction may have been missed, and no other thickness was tried.", "The values leave out spin–orbit coupling.", "The remaining notes are on the crystal's structure and ground state.", "r²SCAN puts the magnetic metals Cr, Fe and Co too low in energy beside many of their compounds, so one that has been made can seem unstable, most of all where that element is among its competing phases.", "A non-collinear magnetic order, of which none was calculated, may be lower.", "r²SCAN can give a metal moments that are too large, or that the real one lacks, and can choose the wrong order."], "structure": {"cell": {"a": 4.079, "b": 11.1, "c": 6.485}, "sites": [["Hf", "2a", 0, 0, 0], ["Zr", "4d", 0, 0.2054, 0.3839], ["Fe", "2a", 0, 0, 0.5971], ["Cu", "4e", 0.5, 0.1644, 0.0894], ["Al", "2b", 0.5, 0, 0.3497], ["Al", "4e", 0.5, 0.1216, 0.7113]], "relaxed_in": "r²SCAN", "starting_structure": "a calculated one from the Open Quantum Materials Database", "slab": {"atoms": 36, "thickness_A": 11.1, "surface_cell": {"a": 6.48, "b": 8.16, "gamma": 90.0}}}, "values": {"surface_energy_J_per_m2": 1.97, "work_function_eV": 3.48, "tensile_surface_stress_averaged_over_directions_N_per_m": 1.3, "outer_atoms_move_out_from_slab_middle_A": {"Zr": -0.2}, "moment_within_spheres_of_topmost_atoms_μB": {"Fe": 1.08}, "their_moment_within_spheres_in_the_crystal_μB": {"Fe": 1.7}}, "ground_state": {"method": "r²SCAN", "program": "dft", "energy_above_hull_meV_per_atom": 64, "magnetic_order": "antiferromagnetic"}, "notes_on_the_results": {"notes": ["The cut breaks 15.1 Zr–Al (3.02 Å), 15.1 Zr–Cu (2.83 Å), 7.6 Cu–Al (2.50 Å), 7.6 Hf–Zr (3.36 Å) and 7.6 Zr–Zr (3.39 Å) bonds per nm², for the two new faces together."]}, "run_times": {"this_property": ["The learned potential PET-OMat, first guess at the structure, which DFT may not use (18 atoms): 8 s on 4 vCPUs (AMD EPYC).", "The learned potential PET-OMat, screening and relaxations of candidate slabs, 4 runs (at most 96 atoms): from 28 s (1 face) to 4.5 min (12 faces) on 16 vCPUs, summing to 8.3 min.", "r²SCAN relaxation in a fixed cell, 4 runs (spin-polarised, cell with vacuum): from 2.6 min (36 atoms, 25 k-points, 6 steps) to 18 min (54 atoms, 24 k-points, 6 steps) on 16 vCPUs (Intel Xeon), summing to 30 min.", "r²SCAN single point, 7 runs (spin-polarised): from 4.0 min (18 atoms, 768 k-points) to 7.3 min (18 atoms, 756 k-points) on 16 vCPUs (Intel Xeon), summing to 42 min.", "Together these used 22 vCPU-hours.", "These runs were for 4 cuts of its faces together."]}}